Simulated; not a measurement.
{"formula": "CuGa2", "space_group": "P4/mmm", "property": "surface energy and work function", "of": {"face": "(1 0 1)", "termination": "Ga, with Cu at 0.55 Å beneath it as cut"}, "method": {"name": "r²SCAN on a slab", "program": "dft", "known_error": "In our r²SCAN tests, work functions were 0.2 eV too low on average and up to 0.7 (37 faces of 16 crystals), and five elements' mean surface energies within 21% of measurement; compounds' are untested."}, "notes": ["The surface stress is rough: in our test on one face of a metal, it went from 0.8 to 1.9 N/m with the mesh and the thickness.", "The cut breaks 22.2 Cu–Ga (2.57 Å), 11.1 Ga–Ga (2.81 Å) and 5.6 Cu–Cu (2.81 Å) bonds per nm², for the two new faces together.", "The slab is bare and stoichiometric. A learned potential (PET-OMat) chose its cut and starting positions, from which r²SCAN relaxed it. A reconstruction may have been missed, and no other thickness was tried.", "The remaining notes are on the crystal's structure and ground state.", "A real form can lie above another if it is made at high pressure or temperature. DFT can also misrank two forms, as r²SCAN puts rutile above anatase, and hcp Co above bcc."], "structure": {"cell": {"a": 2.815, "c": 5.749}, "sites": [["Cu", "1a", 0, 0, 0], ["Ga", "2h", 0.5, 0.5, 0.2833]], "relaxed_in": "r²SCAN", "starting_structure": "a measured one from the Crystallography Open Database", "slab": {"atoms": 18, "thickness_A": 15.2, "surface_cell": {"a": 2.81, "b": 6.4, "gamma": 90.0}}}, "values": {"surface_energy_J_per_m2": 0.81, "work_function_eV": 4.31, "tensile_surface_stress_averaged_over_directions_N_per_m": 0.2, "outer_atoms_move_out_from_slab_middle_A": {"Ga": -0.28}}, "ground_state": {"method": "r²SCAN", "program": "dft", "energy_above_hull_meV_per_atom": 20, "magnetic_order": "none"}, "notes_on_the_results": {"notes": ["The remaining notes are on the crystal's structure and ground state.", "The crystal lies 20 meV per atom above another structure of this formula, one built by analogy with a form of CuAl₂, in space group Fm-3m."]}, "run_times": {"this_property": ["The learned potential PET-OMat, first guess at the structure, which DFT may not use (3 atoms): 11 s on 4 vCPUs (Intel Xeon).", "The learned potential PET-OMat, screening and relaxations of candidate slabs, 3 runs (at most 112 atoms): from 19 s (1 face) to 2.3 min (13 faces) on 16 vCPUs (AMD EPYC), summing to 3.2 min.", "r²SCAN relaxation in a fixed cell, 2 runs (cell with vacuum): 27 s (18 atoms, 78 k-points, 5 steps) and 51 s (36 atoms, 52 k-points, 4 steps) on 16 vCPUs (AMD EPYC).", "r²SCAN relaxation in a fixed cell (9 atoms, 169 k-points, cell with vacuum, 5 steps): 19 s on 4 vCPUs (AMD EPYC).", "r²SCAN single point, 2 runs (cell with vacuum): 25 s (18 atoms, 180 k-points) and 68 s (36 atoms, 100 k-points) on 16 vCPUs (AMD EPYC).", "r²SCAN single point, 4 runs: from 14 s (3 atoms, 4,800 k-points) to 31 s (6 atoms, 2,400 k-points) on 4 vCPUs (AMD EPYC), summing to 97 s.", "Together these used 1.8 vCPU-hours.", "These runs were for 3 cuts of its faces together."]}}